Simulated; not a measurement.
{"material": "amorphous In₄₉Sn₂₈Si₂₃ oxide", "family": "amorphous oxide semiconductors", "design": {"base": "In", "second": "Sn", "second_percent": 28, "third": "Si", "third_percent": 23, "fourth": null, "fourth_percent": 0}, "nominal_atomic_percent": {"In": 17.79, "O": 63.7, "Si": 8.35, "Sn": 10.16}, "method": "One cell of this glass, which learned potentials quenched from the melt and DFT then relaxed. One cell's values scatter about the glass's. Springs kept the hot anions from pairing. So fast a quench leaves more disorder than a real glass has, and the composition may really crystallise or unmix. VASP then calculated the cells in r²SCAN+rVV10 at one k-point, without spin. A cell counts as relaxed if no force is over 0.15 eV/Å. A learned potential proposes how the ions follow a strain or a field, and directions in which it slides are pinned. That can leave one cell's modulus a fifth too high. The moduli are Voigt's averages, an upper bound. Neighbours are counted within 1.32 times the cation's usual distance to its three nearest anions, and their means are over the cations. The mean bond length averages each kind of bond's median. The formation energy is from the elements' crystals and molecules, whose runs had their own cutoff and k-meshes, with no correction. The electrons' responses are plain r²SCAN's. The spectrum is of independent electrons on a finer mesh, with the empty bands raised by HSE06's shift. Tauc's line is fitted where α is 30,000 to 200,000 per cm, and no gap is given where it ends well below the cells' lowest transitions. The index is at 633 nm, from ε∞ in a finite field, with that spectrum's dispersion.", "check_against_measurements": {"summary": "Against measurements on dense films and bulk glasses of oxides and oxynitrides, this method's mean error, and its root-mean-square error in a change, were: density 1% low and 5% (45 cases); Young's modulus 18% low and 21% (29 cases); index 1% high and 3% (34 cases); dielectric constant κ 3% low and 37% (76 cases); Tauc gap 13% low and 23% (31 cases, and 1 with no value). Over amorphous materials of all sorts, they were 1% high and 2% for 50 bond lengths, and 1% high and 13% for 53 coordination numbers. No formation energy or thermal conductivity was compared.", "properties": {"density": {"bar": "met", "least_change_taken_as_resolved": "12%"}, "Young's modulus": {"bar": "missed, with an error in a change of 21% (23% among films), against a bar of 11% and 64% for predicting no change", "least_change_taken_as_resolved": "26%"}, "refractive index": {"bar": "missed, with an error in a change of 4.1% among films, against a bar of 3.5% and 19% for predicting no change", "least_change_taken_as_resolved": "7%"}, "dielectric constant κ": {"bar": "missed, with an error in a change of 37% (45% among films), against a bar of 15% and 90% for predicting no change", "least_change_taken_as_resolved": "57%"}, "mean bond length": {"bar": "missed, with an error in a change of 2.7% among films, against a bar of 2% and 22% for predicting no change", "least_change_taken_as_resolved": "4%"}, "mean coordination number": {"bar": "missed, with an error in a change of 13% (15% among films), against a bar of 10% and 69% for predicting no change", "least_change_taken_as_resolved": "17%"}}}, "atoms_in_the_cell": {"In": 18, "O": 65, "Si": 9, "Sn": 10}, "density_g_per_cm3": 5.501, "youngs_modulus_gpa": 75.216, "mean_coordination": 5.189, "mean_bond_length_angstrom": 2.024, "formation_energy_ev_per_atom": -2.033, "bulk_modulus_gpa": 65.419, "shear_modulus_gpa": 28.744, "failures": [], "structure_from_the_learned_potential": {"cubic_cell_side_angstrom": 11.126, "positions_angstrom": {"In": [[7.874, 4.555, 7.643], [5.234, 1.568, 8.132], [10.096, 1.489, 6.871], [3.647, 4.717, 1.784], [7.099, 8.933, 2.49], [1.716, 6.989, 6.577], [11.033, 8.799, 3.244], [3.063, 1.808, 10.408], [9.211, 0.218, 1.334], [2.389, 0.746, 4.451], [10.991, 6.128, 0.636], [9.397, 2.724, 10.552], [3.679, 9.722, 8.619], [10.841, 4.587, 6.15], [3.726, 8.739, 1.708], [6.231, 11.012, 11.072], [9.839, 8.104, 7.619], [4.833, 10.072, 5.24]], "O": [[3.493, 6.685, 0.858], [8.305, 6.144, 1.722], [4.193, 0.572, 0.607], [3.311, 8.635, 10.43], [7.581, 3.268, 2.055], [10.793, 2.997, 4.706], [8.501, 0.956, 3.234], [3.994, 2.735, 1.948], [9.692, 7.046, 3.946], [10.343, 10.992, 5.563], [8.997, 9.429, 3.259], [8.366, 8.771, 6.129], [2.131, 8.71, 7.623], [5.365, 10.929, 9.184], [6.208, 5.516, 8.601], [1.632, 4.398, 2.576], [6.68, 7.168, 3.563], [3.302, 2.25, 8.113], [3.062, 6.235, 3.424], [6.647, 2.436, 4.366], [1.45, 1.406, 2.675], [2.626, 2.514, 5.47], [10.416, 1.613, 9.072], [2.19, 9.997, 1.738], [10.871, 10.031, 8.007], [3.649, 6.307, 6.202], [1.233, 3.579, 7.505], [6.667, 10.086, 4.296], [6.548, 2.966, 7.035], [6.202, 6.392, 5.993], [1.17, 0.892, 0.178], [0.83, 7.001, 2.489], [9.053, 8.033, 9.504], [9.493, 3.429, 7.149], [1.351, 9.908, 4.367], [8.082, 0.986, 6.13], [1.464, 6.484, 10.358], [5.59, 9.379, 1.201], [8.065, 9.503, 0.564], [10.945, 10.611, 2.087], [10.183, 2.22, 1.31], [0.069, 8.181, 6.008], [8.212, 5.079, 4.107], [2.377, 0.087, 9.256], [4.108, 0.381, 3.384], [3.079, 10.717, 6.147], [10.686, 4.516, 10.446], [5.041, 8.731, 7.299], [6.171, 1.095, 2.082], [0.423, 5.937, 7.829], [0.975, 5.721, 4.928], [5.625, 5.056, 0.786], [8.982, 6.124, 6.745], [7.966, 1.115, 11.055], [3.716, 6.316, 9.165], [10.371, 4.859, 2.381], [10.197, 10.239, 10.664], [5.498, 0.824, 6.181], [5.14, 4.93, 3.459], [1.067, 1.038, 6.985], [5.189, 2.571, 9.995], [10.173, 7.957, 0.818], [4.29, 8.506, 3.859], [2.464, 3.806, 10.526], [7.932, 3.928, 9.704]], "Si": [[9.246, 5.796, 3.026], [7.267, 1.958, 2.938], [1.515, 5.841, 3.412], [2.149, 2.302, 6.981], [1.224, 0.121, 1.614], [6.721, 1.839, 5.855], [9.361, 8.843, 10.86], [4.522, 1.24, 2.074], [3.015, 7.056, 10.45]], "Sn": [[0.416, 0.026, 9.531], [0.1, 2.981, 2.806], [1.182, 4.681, 9.26], [4.741, 6.645, 4.468], [6.805, 5.039, 2.468], [1.027, 10.004, 6.378], [6.064, 4.279, 10.196], [8.541, 10.497, 4.899], [7.996, 7.019, 5.207], [4.991, 6.8, 7.641]]}}, "structure_relaxed_by_dft": {"cubic_cell_side_angstrom": 11.113, "positions_angstrom": {"In": [[7.844, 4.558, 7.633], [5.214, 1.571, 8.12], [10.096, 1.515, 6.832], [3.62, 4.708, 1.712], [7.094, 8.904, 2.48], [1.717, 6.98, 6.543], [11.034, 8.79, 3.268], [3.066, 1.819, 10.429], [9.205, 0.228, 1.313], [2.41, 0.761, 4.476], [10.949, 6.115, 0.648], [9.406, 2.723, 10.53], [3.675, 9.725, 8.583], [10.8, 4.611, 6.164], [3.719, 8.729, 1.716], [6.233, 10.976, 11.042], [9.843, 8.09, 7.607], [4.84, 10.038, 5.261]], "O": [[3.501, 6.68, 0.828], [8.303, 6.12, 1.731], [4.192, 0.523, 0.587], [3.304, 8.64, 10.394], [7.55, 3.262, 2.019], [10.764, 2.995, 4.728], [8.488, 0.949, 3.219], [3.985, 2.717, 1.849], [9.682, 7.011, 3.971], [10.331, 10.975, 5.559], [8.987, 9.381, 3.275], [8.352, 8.762, 6.131], [2.138, 8.688, 7.596], [5.374, 10.906, 9.151], [6.166, 5.492, 8.606], [1.637, 4.378, 2.575], [6.654, 7.135, 3.553], [3.298, 2.289, 8.131], [3.053, 6.262, 3.394], [6.62, 2.438, 4.338], [1.455, 1.404, 2.695], [2.667, 2.541, 5.478], [10.419, 1.61, 9.048], [2.159, 9.956, 1.746], [10.882, 10.002, 8.008], [3.643, 6.268, 6.184], [1.223, 3.599, 7.514], [6.657, 10.063, 4.285], [6.523, 2.984, 7.014], [6.193, 6.369, 5.991], [1.177, 0.889, 0.194], [0.802, 6.978, 2.489], [9.027, 8.033, 9.478], [9.469, 3.434, 7.166], [1.379, 9.911, 4.376], [8.076, 1.01, 6.101], [1.435, 6.499, 10.374], [5.582, 9.335, 1.188], [8.051, 9.499, 0.553], [10.917, 10.604, 2.116], [10.177, 2.222, 1.312], [0.069, 8.178, 5.972], [8.186, 5.042, 4.114], [2.381, 0.106, 9.24], [4.1, 0.385, 3.369], [3.108, 10.718, 6.186], [10.691, 4.505, 10.43], [5.054, 8.698, 7.293], [6.166, 1.078, 2.06], [0.416, 5.969, 7.829], [0.984, 5.69, 4.928], [5.629, 5.084, 0.776], [8.976, 6.115, 6.739], [7.96, 1.119, 11.005], [3.634, 6.304, 9.109], [10.358, 4.831, 2.394], [10.203, 10.223, 10.656], [5.498, 0.819, 6.177], [5.101, 4.898, 3.437], [1.076, 1.063, 6.954], [5.201, 2.55, 9.998], [10.149, 7.947, 0.814], [4.294, 8.491, 3.878], [2.484, 3.834, 10.544], [7.947, 3.95, 9.705]], "Si": [[9.232, 5.765, 3.047], [7.254, 1.953, 2.918], [1.516, 5.826, 3.406], [2.154, 2.332, 6.982], [1.216, 0.117, 1.635], [6.704, 1.852, 5.835], [9.345, 8.833, 10.84], [4.514, 1.22, 2.044], [2.99, 7.066, 10.421]], "Sn": [[0.425, 0.029, 9.522], [0.096, 2.968, 2.822], [1.206, 4.715, 9.256], [4.728, 6.613, 4.456], [6.785, 5.03, 2.474], [1.036, 9.997, 6.376], [6.081, 4.256, 10.204], [8.527, 10.481, 4.897], [7.98, 7.012, 5.209], [4.964, 6.767, 7.63]]}}, "run_times": ["melt and quench on the learned potential PET-MAD-S 1.6 (with VASP's single points, to correct its pressure), 6 runs (99 to 102 atoms): 2,557 to 6,129 s each on 16 vCPUs (AMD EPYC, Intel Xeon).", "r²SCAN+rVV10 relaxation in VASP, 6 runs (99 to 102 atoms): 573 to 2,435 s each on 16 vCPUs (AMD EPYC, Intel Xeon).", "r²SCAN response to a field in VASP, 4 runs (99 to 102 atoms): 1,406 to 2,989 s each on 16 vCPUs (AMD EPYC, Intel Xeon).", "r²SCAN+rVV10 force constants in VASP, 4 runs (99 to 102 atoms): 749 to 1,286 s each on 16 vCPUs (AMD EPYC, Intel Xeon).", "r²SCAN+rVV10 elastic constants in VASP, 6 runs (99 to 102 atoms): 1,058 to 4,097 s each on 16 vCPUs (AMD EPYC, Intel Xeon).", "HSE06 levels in VASP, 4 runs (99 to 102 atoms): 278 to 506 s each on 16 vCPUs (AMD EPYC).", "r²SCAN optical spectrum in VASP, 4 runs (99 to 102 atoms): 1,677 to 2,921 s each on 16 vCPUs (AMD EPYC)."]}